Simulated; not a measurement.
{"formula": "LiLaNp2O8", "space_group": "Cmmm", "property": "magnetic ground state among collinear orders", "method": {"name": "r²SCAN+U (U = 1 eV on Np)", "program": "dft", "known_error": "Our tests don't give its error for the magnetic order of a compound of Np or Pu, and it can choose the wrong order, or give one to a crystal that really has none."}, "notes": ["The moments are spins alone, and a site's is that within a sphere whose radius is about 0.4 of its atom's shortest bond.", "A label such as O3 counts that element's sites, in the structure's order.", "The values with spin–orbit coupling rest on a further run, with no atom moved and the spins started along c. All the others leave it out. A small change in an actinide's spin doesn't show that the coupling matters little.", "The moments on neptunium are the spins alone, without the orbital moment, which opposes the spin and is usually as large or larger. The real moments on neptunium, and their order, may be quite different, or they may vanish.", "With spin–orbit coupling a gap in r²SCAN+U is usually too narrow, so it needn't be nearer the real one than the gap without."], "caution": "Some of these results are doubtful; see the notes after them.", "structure": {"cell": {"a": 6.862, "b": 7.357, "c": 7.002}, "sites": [["Li", "2a", 0, 0, 0], ["La", "2d", 0, 0, 0.5], ["Np", "4l", 0, 0.5, 0.2406], ["O", "4i", 0, 0.3261, 0], ["O", "4j", 0, 0.3252, 0.5], ["O", "8o", 0.2209, 0, 0.2349]], "relaxed_in": "r²SCAN+U (U = 1 eV on Np)", "starting_structure": "a calculated one from the Alexandria database"}, "values": {"magnetic_order": "antiferromagnetic", "kind_of_order_is_decided_in_this_method": true, "net_moment_μB_per_formula_unit": 0.0, "site_moments_μB": {"Np": [0.95, -0.95], "O3": [0.05, -0.05]}, "with_spin_orbit": {"sizes_of_spin_moments_μB": {"Np": 0.87}}, "without_it_on_the_same_k_points": {"sizes_of_spin_moments_μB": {"Np": 0.95}}, "list_of_orders": [{"order": "spins opposed in all of the Np–Np pairs at 3.37 Å, all at 3.63 Å and half at 5.03 Å", "energy_meV_per_magnetic_atom": -5.5}, {"order": "spins opposed in all of the Np–Np pairs at 3.37 Å, all at 3.63 Å and all at 5.03 Å", "energy_meV_per_magnetic_atom": -5.4}, {"order": "the ground state's order (spins opposed in all of the Np–Np pairs at 3.37 Å, all at 3.63 Å and none at 5.03 Å)", "energy_meV_per_magnetic_atom": -5.4}, {"order": "spins opposed in all of the Np–Np pairs at 3.37 Å, none at 3.63 Å and half at 5.03 Å", "energy_meV_per_magnetic_atom": -3.4}, {"order": "parallel spins", "energy_meV_per_magnetic_atom": 0}]}, "ground_state": {"method": "r²SCAN+U", "program": "dft", "energy_above_hull_meV_per_atom": 56}, "notes_on_the_results": {"notes": ["By their coarse meshes of k-points, the list's energies can be several meV off.", "Spins are opposed in all of the Np–Np pairs at 3.37 Å and in all at 3.63 Å. The spins form alternating (001) layers, 3.4 to 3.6 Å apart.", "This is the lowest state found from 13 collinear starts. The list's distances and energies, per Np, are from rougher runs with fewer k-points, on the structure relaxed from parallel spins. With the full k-points, and relaxed only where that promised a gain, this state lies 5.4 meV per Np below parallel spins. Relaxing this order promised next to no gain, so its structure is the one to which the parallel start relaxed. The order that is lowest in the list has no final run to set against this one, so the pattern of the opposed spins is in doubt. The list leaves out further states, from −3.0 up.", "The electrons with a U may settle in several states, and this is the lowest that a search found in this cell."]}}